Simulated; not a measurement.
{"formula": "ZrO2", "space_group": "P2_1/c", "property": "orbital make-up of the electronic states", "method": {"name": "r²SCAN, with Löwdin's projections of the states", "program": "our DFT code", "known_error": "In our tests on 61 crystals, our DFT code and VASP agreed within 0.05 eV on a centre and 1 point on a share nine times in ten, but another choice of orbitals often changes a share by 10 to 60% of itself, and typically moves a centre by 0.1 eV, or by 0.3 for an early metal's d and 0.7 for a metal's p."}, "notes": ["Our DFT code projects the states on free atoms' orbitals, made orthogonal by Löwdin's method, and our own script averages over energy, so counts and shares are approximate.", "A shell's centre is the mean energy of the middle 80% of its filled states, over all its element's atoms, and its marks are the means around their 10% and 90% points. Its count includes its share of the bonds, so a formally empty shell has one too.", "What a shell has below the lowest energy that is counted, as in the 2s bands of N, O and F, is left out, so its count can be short.", "Energies are from the valence-band top, and states are counted down to −12 eV. A shell may have gaps between its marks, so its centre is a mean and needn't be a level. Weight in a distant band can pull a mark far out, and the centre too.", "The shares of the highest filled and the lowest empty state are means over any states that are degenerate with them. Those within 0.3 eV can differ, since a flatter band nearby can outweigh that state.", "The rest of the states lies in shells that aren't named, such as most elements' outer s, or in no orbital, as between the atoms. Most metals' empty p shells aren't projected on, so their neighbours' counts and shares take in part of that weight.", "The remaining notes are on the crystal's structure and ground state.", "The gap in r²SCAN is typically 20 to 30% too narrow, by our tests."], "values": {"filled_shells": {"Zr 4d": {"electrons_per_atom": 1.7, "centre_eV": -3.26, "lower_mark_eV": -4.5, "upper_mark_eV": -1.3}, "O 2p": {"electrons_per_atom": 4.9, "centre_eV": -2.26, "lower_mark_eV": -4.2, "upper_mark_eV": -0.7}}, "shares_within_0.3_eV_of_the_valence_band_top_percent": {"O 2p": 97, "Zr 4d": 2, "the rest": 1}, "shares_within_0.3_eV_of_the_conduction_band_bottom_percent": {"Zr 4d": 87, "O 2p": 10, "the rest": 3}, "shares_of_the_highest_filled_state_percent": {"O 2p": 99, "the rest": 1}, "shares_of_the_lowest_empty_state_percent": {"Zr 4d": 86, "O 2p": 10, "the rest": 3}}, "structure": {"cell": {"a": 5.154, "b": 5.226, "c": 5.332, "beta": 99.41}, "sites": [["Zr", "4e", 0.2239, 0.0422, 0.2903], ["O", "4e", 0.0503, 0.7428, 0.5224], ["O", "4e", 0.4313, 0.1673, 0.6551]], "relaxed_in": "r²SCAN", "starting_structure": "a measured one from the Crystallography Open Database"}, "ground_state": {"method": "r²SCAN", "program": "our DFT code", "energy_above_hull_meV_per_atom": 0, "magnetic_order": "none"}, "run_times": {"this_property": ["Our DFT code, r²SCAN single point with density of states (12 atoms, 5×5×5 k-mesh, 11×11×11 k-mesh for the density of states): 27 s on 16 vCPUs (AMD EPYC)."]}}